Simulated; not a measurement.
{"material": "amorphous Sn₀.₆Ta₀.₄O₂.₂ on GaN", "family": "amorphous insulators on GaN and silicon carbide", "design": {"channel": "GaN", "host": "Sn", "guest": "Ta", "share": 0.4, "nitrogen": 0}, "what": "one periodic stack of amorphous Sn₀.₆Ta₀.₄O₂.₂ and GaN(0001), with two interfaces", "formula": "Ga120Sn21Ta14H18N120O86", "method": "Quenched from the melt with the learned potential PET-MAD, and partly relaxed in r²SCAN with the channel's inner planes held. The barriers use this stack's line-up, HSE06 edges for the channel, and dielectric-dependent PBE0 edges for the vibrating glass. The channel is two mirrored halves, whose backs are capped with hydrogen and face each other across a gap.", "check_against_measurements": {"summary": "Barriers for holes were compared with 18 photoemission values from three groups, mostly of simple oxides on GaN. A change of insulator within one group's values was 0.63 eV off, against 1.03 eV for predicting no change, but among the metal oxides alone it was hardly better than predicting no change. Barriers for electrons failed the same check (1.6 eV off, no better than no change), and oxynitrides, the interface's own dipole and the other properties are unchecked.", "properties": {"barrier for holes": {"bar": "missed, with an error in a change of 0.63 eV, where 0.5 was allowed and predicting no change gives 1.03", "least_change_taken_as_resolved": "0.65 eV"}}, "failed": {"barrier for electrons": "an error in a change of 1.63 eV, against a bar of 0.50 and 1.60 for predicting no change"}}, "known_limit": "Against 12 measured cases on GaN and SiC, ten of this method's conduction edges were within about 0.8 eV, as often high as low. MgO's was about 3 eV too low, and that of an oxide of Al and Ti 1.5 eV too high. So a change in the barrier for electrons between insulators was no better than predicting none.", "caveats": ["By our own rule, a cell is partly crystallised if its cations' strongest Bragg peak is over half a perfect crystal's. Glassy ones have 0.15 to 0.4 of it, and some lie between.", "The hybrid's gaps of these glasses can miss those of real films by about 2 eV either way. Silica's is 9.9 eV against a measured 8.9 (Afanas'ev and Stesmans, 2000), and MgO's barriers on GaN are 2.3 eV for holes and 0.1 for electrons, against a measured 1.2 and 2.8 (Supardan and colleagues, 2019)."], "quench_ps": 14.1, "partly_crystallised": false, "strongest_bragg_peak_of_the_cations": 0.305, "barriers_ev": {"electrons": -0.379, "holes": 1.658}, "r2scan_gap_at_one_k_point_ev": 1.552, "largest_force_left_ev_angstrom": 0.616, "structure_from_learned_potential": {"lattice_angstrom": [[9.567, 5.524, 0.0], [-9.567, 5.524, 0.0], [0.0, 0.0, 46.396]], "sites_fractional": [["Ga", 0.0033, 0.5089, 0.6043], ["Ga", 0.17, 0.8376, 0.6079], ["Ga", 0.9984, 0.9987, 0.6075], ["Ga", 0.1694, 0.3436, 0.6048], ["Ga", 0.341, 0.6808, 0.6032], ["Ga", 0.3377, 0.1731, 0.6065], ["Ga", 0.5011, 0.5071, 0.6056], ["Ga", 0.6725, 0.8409, 0.6061], ["Ga", 0.5059, 0.0094, 0.6033], ["Ga", 0.6708, 0.3406, 0.6035], ["Ga", 0.8326, 0.6678, 0.6031], ["Ga", 0.8385, 0.1768, 0.6063], ["N", 0.1708, 0.6742, 0.5908], ["N", 0.3349, 0.0041, 0.5914], ["N", 0.1669, 0.1707, 0.5932], ["N", 0.3357, 0.509, 0.5901], ["N", 0.5098, 0.8447, 0.5901], ["N", 0.5023, 0.3401, 0.5908], ["N", 0.6676, 0.674, 0.5905], ["N", 0.8374, 0.0078, 0.5918], ["N", 0.6724, 0.1753, 0.59], ["N", 0.8358, 0.5044, 0.5895], ["N", 0.0034, 0.8344, 0.5912], ["N", 0.0028, 0.3415, 0.5903], ["Ga", 0.167, 0.6679, 0.5492], ["Ga", 0.3328, 0.0, 0.5496], ["Ga", 0.1664, 0.1668, 0.5503], ["Ga", 0.3336, 0.5009, 0.5489], ["Ga", 0.5021, 0.8349, 0.5487], ["Ga", 0.4999, 0.3341, 0.5493], ["Ga", 0.6661, 0.6676, 0.5491], ["Ga", 0.8341, 0.0011, 0.5499], ["Ga", 0.6681, 0.1679, 0.5488], ["Ga", 0.8337, 0.5003, 0.5483], ["Ga", 0.0012, 0.8337, 0.5496], ["Ga", 0.0001, 0.3341, 0.5491], ["N", 0.0, 0.5, 0.535], ["N", 0.1667, 0.8333, 0.535], ["N", 0.0, 0.0, 0.535], ["N", 0.1667, 0.3333, 0.535], ["N", 0.3333, 0.6667, 0.535], ["N", 0.3333, 0.1667, 0.535], ["N", 0.5, 0.5, 0.535], ["N", 0.6667, 0.8333, 0.535], ["N", 0.5, 0.0, 0.535], ["N", 0.6667, 0.3333, 0.535], ["N", 0.8333, 0.6667, 0.535], ["N", 0.8333, 0.1667, 0.535], ["Ga", 0.0, 0.5, 0.4928], ["Ga", 0.1667, 0.8333, 0.4928], ["Ga", 0.0, 0.0, 0.4928], ["Ga", 0.1667, 0.3333, 0.4928], ["Ga", 0.3333, 0.6667, 0.4928], ["Ga", 0.3333, 0.1667, 0.4928], ["Ga", 0.5, 0.5, 0.4928], ["Ga", 0.6667, 0.8333, 0.4928], ["Ga", 0.5, 0.0, 0.4928], ["Ga", 0.6667, 0.3333, 0.4928], ["Ga", 0.8333, 0.6667, 0.4928], ["Ga", 0.8333, 0.1667, 0.4928], ["N", 0.1667, 0.6667, 0.479], ["N", 0.3333, 1.0, 0.479], ["N", 0.1667, 0.1667, 0.479], ["N", 0.3333, 0.5, 0.479], ["N", 0.5, 0.8333, 0.479], ["N", 0.5, 0.3333, 0.479], ["N", 0.6667, 0.6667, 0.479], ["N", 0.8333, 1.0, 0.479], ["N", 0.6667, 0.1667, 0.479], ["N", 0.8333, 0.5, 0.479], ["N", 0.0, 0.8333, 0.479], ["N", 1.0, 0.3333, 0.479], ["Ga", 0.1667, 0.6667, 0.4368], ["Ga", 0.3333, 1.0, 0.4368], ["Ga", 0.1667, 0.1667, 0.4368], ["Ga", 0.3333, 0.5, 0.4368], ["Ga", 0.5, 0.8333, 0.4368], ["Ga", 0.5, 0.3333, 0.4368], ["Ga", 0.6667, 0.6667, 0.4368], ["Ga", 0.8333, 1.0, 0.4368], ["Ga", 0.6667, 0.1667, 0.4368], ["Ga", 0.8333, 0.5, 0.4368], ["Ga", 0.0, 0.8333, 0.4368], ["Ga", 1.0, 0.3333, 0.4368], ["N", 0.0, 0.5, 0.423], ["N", 0.1667, 0.8333, 0.423], ["N", 0.0, 0.0, 0.423], ["N", 0.1667, 0.3333, 0.423], ["N", 0.3333, 0.6667, 0.423], ["N", 0.3333, 0.1667, 0.423], ["N", 0.5, 0.5, 0.423], ["N", 0.6667, 0.8333, 0.423], ["N", 0.5, 0.0, 0.423], ["N", 0.6667, 0.3333, 0.423], ["N", 0.8333, 0.6667, 0.423], ["N", 0.8333, 0.1667, 0.423], ["Ga", 0.0, 0.5, 0.3808], ["Ga", 0.1667, 0.8333, 0.3808], ["Ga", 0.0, 0.0, 0.3808], ["Ga", 0.1667, 0.3333, 0.3808], ["Ga", 0.3333, 0.6667, 0.3808], ["Ga", 0.3333, 0.1667, 0.3808], ["Ga", 0.5, 0.5, 0.3808], ["Ga", 0.6667, 0.8333, 0.3808], ["Ga", 0.5, 0.0, 0.3808], ["Ga", 0.6667, 0.3333, 0.3808], ["Ga", 0.8333, 0.6667, 0.3808], ["Ga", 0.8333, 0.1667, 0.3808], ["N", 0.1667, 0.6667, 0.367], ["N", 0.3333, 1.0, 0.367], ["N", 0.1667, 0.1667, 0.367], ["N", 0.3333, 0.5, 0.367], ["N", 0.5, 0.8333, 0.367], ["N", 0.5, 0.3333, 0.367], ["N", 0.6667, 0.6667, 0.367], ["N", 0.8333, 1.0, 0.367], ["N", 0.6667, 0.1667, 0.367], ["N", 0.8333, 0.5, 0.367], ["N", 0.0, 0.8333, 0.367], ["N", 1.0, 0.3333, 0.367], ["H", 0.3333, 1.0, 0.345], ["H", 0.1667, 0.1667, 0.345], ["H", 0.3333, 0.5, 0.345], ["H", 0.5, 0.8333, 0.345], ["H", 0.6667, 0.6667, 0.345], ["H", 0.6667, 0.1667, 0.345], ["H", 0.8333, 0.5, 0.345], ["H", 0.0, 0.8333, 0.345], ["H", 1.0, 0.3333, 0.345], ["Ga", 0.9994, 0.4931, 0.0016], ["Ga", 0.1693, 0.8279, 0.001], ["Ga", 0.999, 0.999, 0.001], ["Ga", 0.1665, 0.3275, 0.9993], ["Ga", 0.3381, 0.664, 0.0022], ["Ga", 0.3303, 0.1606, 0.9985], ["Ga", 0.5015, 0.4982, 0.9991], ["Ga", 0.6664, 0.831, 0.9997], ["Ga", 0.5005, 0.996, 0.9969], ["Ga", 0.6696, 0.332, 0.0008], ["Ga", 0.8386, 0.6662, 0.9974], ["Ga", 0.8334, 0.1637, 0.0002], ["N", 0.1688, 0.6618, 0.015], ["N", 0.3359, 0.9975, 0.0133], ["N", 0.1678, 0.1614, 0.0146], ["N", 0.336, 0.4958, 0.0142], ["N", 0.5022, 0.8339, 0.0141], ["N", 0.4979, 0.3284, 0.0128], ["N", 0.6711, 0.6659, 0.013], ["N", 0.8313, 0.9956, 0.0147], ["N", 0.6645, 0.1629, 0.0132], ["N", 0.8351, 0.5008, 0.0143], ["N", 0.0018, 0.8308, 0.013], ["N", 0.0001, 0.3265, 0.0147], ["Ga", 0.167, 0.6661, 0.0563], ["Ga", 0.3345, 0.0003, 0.0552], ["Ga", 0.1672, 0.1661, 0.0558], ["Ga", 0.3337, 0.4989, 0.0558], ["Ga", 0.5009, 0.8344, 0.0557], ["Ga", 0.499, 0.3324, 0.0551], ["Ga", 0.6678, 0.6668, 0.0551], ["Ga", 0.8329, 0.9994, 0.056], ["Ga", 0.666, 0.1655, 0.0553], ["Ga", 0.8337, 0.5009, 0.0558], ["Ga", 0.9997, 0.8326, 0.0553], ["Ga", 0.0003, 0.332, 0.056], ["N", 0.0, 0.5, 0.0698], ["N", 0.1667, 0.8333, 0.0698], ["N", 0.0, 0.0, 0.0698], ["N", 0.1667, 0.3333, 0.0698], ["N", 0.3333, 0.6667, 0.0698], ["N", 0.3333, 0.1667, 0.0698], ["N", 0.5, 0.5, 0.0698], ["N", 0.6667, 0.8333, 0.0698], ["N", 0.5, 0.0, 0.0698], ["N", 0.6667, 0.3333, 0.0698], ["N", 0.8333, 0.6667, 0.0698], ["N", 0.8333, 0.1667, 0.0698], ["Ga", 0.0, 0.5, 0.112], ["Ga", 0.1667, 0.8333, 0.112], ["Ga", 0.0, 0.0, 0.112], ["Ga", 0.1667, 0.3333, 0.112], ["Ga", 0.3333, 0.6667, 0.112], ["Ga", 0.3333, 0.1667, 0.112], ["Ga", 0.5, 0.5, 0.112], ["Ga", 0.6667, 0.8333, 0.112], ["Ga", 0.5, 0.0, 0.112], ["Ga", 0.6667, 0.3333, 0.112], ["Ga", 0.8333, 0.6667, 0.112], ["Ga", 0.8333, 0.1667, 0.112], ["N", 0.1667, 0.6667, 0.1258], ["N", 0.3333, 1.0, 0.1258], ["N", 0.1667, 0.1667, 0.1258], ["N", 0.3333, 0.5, 0.1258], ["N", 0.5, 0.8333, 0.1258], ["N", 0.5, 0.3333, 0.1258], ["N", 0.6667, 0.6667, 0.1258], ["N", 0.8333, 1.0, 0.1258], ["N", 0.6667, 0.1667, 0.1258], ["N", 0.8333, 0.5, 0.1258], ["N", 0.0, 0.8333, 0.1258], ["N", 1.0, 0.3333, 0.1258], ["Ga", 0.1667, 0.6667, 0.1679], ["Ga", 0.3333, 1.0, 0.1679], ["Ga", 0.1667, 0.1667, 0.1679], ["Ga", 0.3333, 0.5, 0.1679], ["Ga", 0.5, 0.8333, 0.1679], ["Ga", 0.5, 0.3333, 0.1679], ["Ga", 0.6667, 0.6667, 0.1679], ["Ga", 0.8333, 1.0, 0.1679], ["Ga", 0.6667, 0.1667, 0.1679], ["Ga", 0.8333, 0.5, 0.1679], ["Ga", 0.0, 0.8333, 0.1679], ["Ga", 1.0, 0.3333, 0.1679], ["N", 0.0, 0.5, 0.1817], ["N", 0.1667, 0.8333, 0.1817], ["N", 0.0, 0.0, 0.1817], ["N", 0.1667, 0.3333, 0.1817], ["N", 0.3333, 0.6667, 0.1817], ["N", 0.3333, 0.1667, 0.1817], ["N", 0.5, 0.5, 0.1817], ["N", 0.6667, 0.8333, 0.1817], ["N", 0.5, 0.0, 0.1817], ["N", 0.6667, 0.3333, 0.1817], ["N", 0.8333, 0.6667, 0.1817], ["N", 0.8333, 0.1667, 0.1817], ["Ga", 0.0, 0.5, 0.2239], ["Ga", 0.1667, 0.8333, 0.2239], ["Ga", 0.0, 0.0, 0.2239], ["Ga", 0.1667, 0.3333, 0.2239], ["Ga", 0.3333, 0.6667, 0.2239], ["Ga", 0.3333, 0.1667, 0.2239], ["Ga", 0.5, 0.5, 0.2239], ["Ga", 0.6667, 0.8333, 0.2239], ["Ga", 0.5, 0.0, 0.2239], ["Ga", 0.6667, 0.3333, 0.2239], ["Ga", 0.8333, 0.6667, 0.2239], ["Ga", 0.8333, 0.1667, 0.2239], ["N", 0.1667, 0.6667, 0.2377], ["N", 0.3333, 1.0, 0.2377], ["N", 0.1667, 0.1667, 0.2377], ["N", 0.3333, 0.5, 0.2377], ["N", 0.5, 0.8333, 0.2377], ["N", 0.5, 0.3333, 0.2377], ["N", 0.6667, 0.6667, 0.2377], ["N", 0.8333, 1.0, 0.2377], ["N", 0.6667, 0.1667, 0.2377], ["N", 0.8333, 0.5, 0.2377], ["N", 0.0, 0.8333, 0.2377], ["N", 1.0, 0.3333, 0.2377], ["H", 0.3333, 1.0, 0.2597], ["H", 0.1667, 0.1667, 0.2597], ["H", 0.3333, 0.5, 0.2597], ["H", 0.5, 0.8333, 0.2597], ["H", 0.6667, 0.6667, 0.2597], ["H", 0.6667, 0.1667, 0.2597], ["H", 0.8333, 0.5, 0.2597], ["H", 0.0, 0.8333, 0.2597], ["H", 1.0, 0.3333, 0.2597], ["O", 0.7783, 0.6277, 0.6412], ["O", 0.5972, 0.3435, 0.6938], ["O", 0.166, 0.1101, 0.8621], ["O", 0.0663, 0.6713, 0.9126], ["O", 0.8153, 0.1347, 0.9616], ["O", 0.8259, 0.6961, 0.7653], ["Sn", 0.8281, 0.7985, 0.6677], ["O", 0.8499, 0.6611, 0.9563], ["O", 0.5467, 0.3472, 0.9138], ["O", 0.5895, 0.2654, 0.7993], ["Sn", 0.3575, 0.2652, 0.76], ["O", 0.6274, 0.5383, 0.8094], ["Ta", 0.8766, 0.8809, 0.7442], ["O", 0.7906, 0.5744, 0.9043], ["O", 0.4847, 0.7154, 0.69], ["Sn", 0.3539, 0.9979, 0.7304], ["Sn", 0.3434, 0.5481, 0.6635], ["O", 0.6831, 0.8499, 0.6468], ["Sn", 0.5584, 0.2329, 0.8841], ["Ta", 0.1704, 0.6428, 0.8802], ["Ta", 0.329, 0.4609, 0.8855], ["O", 0.4399, 0.0014, 0.691], ["O", 0.856, 0.2712, 0.7392], ["O", 0.8667, 0.0412, 0.7503], ["O", 0.6723, 0.0266, 0.7785], ["O", 0.8579, 0.2033, 0.6447], ["O", 0.9773, 0.9457, 0.6446], ["O", 0.0864, 0.5065, 0.7439], ["O", 0.6794, 0.4119, 0.8567], ["Sn", 0.2439, 0.6901, 0.7607], ["O", 0.4684, 0.6209, 0.9077], ["O", 0.1758, 0.8017, 0.9618], ["O", 0.35, 0.1698, 0.6451], ["O", 0.514, 0.4857, 0.7559], ["O", 0.3113, 0.6238, 0.8602], ["O", 0.2565, 0.6324, 0.8004], ["Ta", 0.9495, 0.7738, 0.9183], ["Sn", 0.8759, 0.4654, 0.7405], ["Sn", 0.3142, 0.9627, 0.9353], ["O", 0.8894, 0.6625, 0.8243], ["O", 0.3048, 0.1229, 0.9585], ["O", 0.5333, 0.8658, 0.8589], ["Sn", 0.499, 0.1768, 0.6677], ["O", 0.4793, 0.9723, 0.9571], ["Ta", 0.6449, 0.6704, 0.7839], ["O", 0.1839, 0.5146, 0.9074], ["O", 0.286, 0.308, 0.9081], ["O", 0.6792, 0.6127, 0.6928], ["Sn", 0.1558, 0.2289, 0.8321], ["Ta", 0.6954, 0.0265, 0.8675], ["O", 0.4136, 0.9425, 0.8159], ["Sn", 0.2513, 0.9963, 0.8561], ["O", 0.9879, 0.5262, 0.6435], ["Ta", 0.1799, 0.4132, 0.7257], ["O", 0.9919, 0.5334, 0.8616], ["O", 0.9596, 0.7744, 0.8763], ["Sn", 0.5, 0.7841, 0.9315], ["O", 0.4419, 0.1701, 0.8479], ["Sn", 0.1663, 0.6185, 0.9434], ["O", 0.6944, 0.3606, 0.9618], ["O", 0.0118, 0.177, 0.803], ["Sn", 0.9919, 0.3681, 0.6664], ["O", 0.9846, 0.0102, 0.9618], ["O", 0.0459, 0.2911, 0.6997], ["Sn", 0.8159, 0.0356, 0.8088], ["Ta", 0.7535, 0.491, 0.6742], ["Ta", 0.5254, 0.0796, 0.7891], ["O", 0.1954, 0.8408, 0.6466], ["Sn", 0.5478, 0.8971, 0.6697], ["O", 0.1354, 0.9301, 0.819], ["O", 0.6561, 0.7632, 0.7446], ["O", 0.3594, 0.0891, 0.7733], ["O", 0.6684, 0.9533, 0.9099], ["O", 0.5471, 0.0395, 0.6423], ["O", 0.4746, 0.5054, 0.6437], ["O", 0.192, 0.3184, 0.9618], ["O", 0.2331, 0.8121, 0.86], ["O", 0.6605, 0.8407, 0.96], ["O", 0.381, 0.0536, 0.8963], ["Sn", 0.1225, 0.7104, 0.6786], ["O", 0.3264, 0.7882, 0.9154], ["O", 0.8175, 0.8608, 0.7958], ["O", 0.1684, 0.3956, 0.6427], ["O", 0.0056, 0.4786, 0.9632], ["O", 0.5742, 0.1258, 0.7448], ["O", 0.1997, 0.2983, 0.7515], ["O", 0.1262, 0.9527, 0.9205], ["O", 0.1731, 0.5569, 0.6854], ["O", 0.4403, 0.4372, 0.8579], ["O", 0.6715, 0.3441, 0.6434], ["O", 0.7073, 0.1895, 0.885], ["O", 0.6881, 0.0141, 0.7002], ["O", 0.3414, 0.4414, 0.7002], ["Sn", 0.4012, 0.759, 0.8267], ["Ta", 0.8575, 0.5876, 0.8612], ["O", 0.3998, 0.8867, 0.7588], ["O", 0.3377, 0.1661, 0.7218], ["O", 0.0835, 0.7139, 0.7767], ["O", 0.8955, 0.8935, 0.7052], ["O", 0.0502, 0.9371, 0.7616], ["Ta", 0.0035, 0.8026, 0.7939], ["Sn", 0.1597, 0.1633, 0.936], ["Sn", 0.5192, 0.6008, 0.7198], ["O", 0.3292, 0.2914, 0.8047], ["O", 0.344, 0.5996, 0.7397], ["O", 0.8342, 0.8459, 0.9185], ["O", 0.5448, 0.738, 0.8034], ["O", 0.3477, 0.6593, 0.9624], ["O", 0.8694, 0.425, 0.6925], ["Sn", 0.513, 0.3563, 0.8274], ["O", 0.6918, 0.1005, 0.8285], ["O", 0.5487, 0.5166, 0.9605], ["O", 0.3761, 0.7233, 0.6421], ["O", 0.9835, 0.1343, 0.9144], ["Ta", 0.7268, 0.0897, 0.7373], ["Ta", 0.6709, 0.4835, 0.9394], ["Ta", 0.8321, 0.0138, 0.9362], ["O", 0.8444, 0.0125, 0.8527], ["O", 0.9301, 0.6797, 0.6852], ["O", 0.201, 0.7966, 0.7183], ["O", 0.1648, 0.3643, 0.8594]]}, "structure_after_r2scan": {"lattice_angstrom": [[9.567, 5.524, 0.0], [-9.567, 5.524, 0.0], [0.0, 0.0, 46.396]], "sites_fractional": [["Ga", 0.9993, 0.5086, 0.6047], ["Ga", 0.1674, 0.8365, 0.608], ["Ga", 0.0022, 0.0051, 0.6051], ["Ga", 0.1684, 0.3428, 0.6035], ["Ga", 0.3394, 0.682, 0.6028], ["Ga", 0.3369, 0.1726, 0.6066], ["Ga", 0.4989, 0.506, 0.6053], ["Ga", 0.6698, 0.8413, 0.605], ["Ga", 0.5044, 0.0096, 0.6029], ["Ga", 0.6678, 0.3419, 0.6037], ["Ga", 0.8274, 0.6664, 0.6023], ["Ga", 0.8347, 0.1745, 0.6057], ["N", 0.167, 0.6721, 0.5914], ["N", 0.3323, 0.0024, 0.5918], ["N", 0.1698, 0.1739, 0.5923], ["N", 0.3341, 0.5098, 0.5904], ["N", 0.5076, 0.845, 0.59], ["N", 0.5002, 0.34, 0.5909], ["N", 0.664, 0.6735, 0.5903], ["N", 0.8359, 0.0079, 0.5914], ["N", 0.6705, 0.1767, 0.5904], ["N", 0.8344, 0.5048, 0.59], ["N", 0.0004, 0.8346, 0.5918], ["N", 0.0004, 0.3416, 0.591], ["Ga", 0.1663, 0.6675, 0.5491], ["Ga", 0.3324, 0.9999, 0.5494], ["Ga", 0.1675, 0.1674, 0.5494], ["Ga", 0.3338, 0.5012, 0.5487], ["Ga", 0.5018, 0.8351, 0.5482], ["Ga", 0.4996, 0.3339, 0.5491], ["Ga", 0.6655, 0.6674, 0.5485], ["Ga", 0.8336, 0.0011, 0.5492], ["Ga", 0.6678, 0.1682, 0.5486], ["Ga", 0.8335, 0.5002, 0.5482], ["Ga", 0.0009, 0.8336, 0.5493], ["Ga", 0.9997, 0.3343, 0.5489], ["N", 0.0, 0.5, 0.535], ["N", 0.1667, 0.8333, 0.535], ["N", 0.0, 0.0, 0.535], ["N", 0.1667, 0.3333, 0.535], ["N", 0.3333, 0.6667, 0.535], ["N", 0.3333, 0.1667, 0.535], ["N", 0.5, 0.5, 0.535], ["N", 0.6667, 0.8333, 0.535], ["N", 0.5, 0.0, 0.535], ["N", 0.6667, 0.3333, 0.535], ["N", 0.8333, 0.6667, 0.535], ["N", 0.8333, 0.1667, 0.535], ["Ga", 0.0, 0.5, 0.4928], ["Ga", 0.1667, 0.8333, 0.4928], ["Ga", 0.0, 0.0, 0.4928], ["Ga", 0.1667, 0.3333, 0.4928], ["Ga", 0.3333, 0.6667, 0.4928], ["Ga", 0.3333, 0.1667, 0.4928], ["Ga", 0.5, 0.5, 0.4928], ["Ga", 0.6667, 0.8333, 0.4928], ["Ga", 0.5, 0.0, 0.4928], ["Ga", 0.6667, 0.3333, 0.4928], ["Ga", 0.8333, 0.6667, 0.4928], ["Ga", 0.8333, 0.1667, 0.4928], ["N", 0.1667, 0.6667, 0.479], ["N", 0.3333, 1.0, 0.479], ["N", 0.1667, 0.1667, 0.479], ["N", 0.3333, 0.5, 0.479], ["N", 0.5, 0.8333, 0.479], ["N", 0.5, 0.3333, 0.479], ["N", 0.6667, 0.6667, 0.479], ["N", 0.8333, 1.0, 0.479], ["N", 0.6667, 0.1667, 0.479], ["N", 0.8333, 0.5, 0.479], ["N", 0.0, 0.8333, 0.479], ["N", 1.0, 0.3333, 0.479], ["Ga", 0.1667, 0.6667, 0.4368], ["Ga", 0.3333, 1.0, 0.4368], ["Ga", 0.1667, 0.1667, 0.4368], ["Ga", 0.3333, 0.5, 0.4368], ["Ga", 0.5, 0.8333, 0.4368], ["Ga", 0.5, 0.3333, 0.4368], ["Ga", 0.6667, 0.6667, 0.4368], ["Ga", 0.8333, 1.0, 0.4368], ["Ga", 0.6667, 0.1667, 0.4368], ["Ga", 0.8333, 0.5, 0.4368], ["Ga", 0.0, 0.8333, 0.4368], ["Ga", 1.0, 0.3333, 0.4368], ["N", 0.0, 0.5, 0.423], ["N", 0.1667, 0.8333, 0.423], ["N", 0.0, 0.0, 0.423], ["N", 0.1667, 0.3333, 0.423], ["N", 0.3333, 0.6667, 0.423], ["N", 0.3333, 0.1667, 0.423], ["N", 0.5, 0.5, 0.423], ["N", 0.6667, 0.8333, 0.423], ["N", 0.5, 0.0, 0.423], ["N", 0.6667, 0.3333, 0.423], ["N", 0.8333, 0.6667, 0.423], ["N", 0.8333, 0.1667, 0.423], ["Ga", 0.0, 0.5, 0.3808], ["Ga", 0.1667, 0.8333, 0.3808], ["Ga", 0.0, 0.0, 0.3808], ["Ga", 0.1667, 0.3333, 0.3808], ["Ga", 0.3333, 0.6667, 0.3808], ["Ga", 0.3333, 0.1667, 0.3808], ["Ga", 0.5, 0.5, 0.3808], ["Ga", 0.6667, 0.8333, 0.3808], ["Ga", 0.5, 0.0, 0.3808], ["Ga", 0.6667, 0.3333, 0.3808], ["Ga", 0.8333, 0.6667, 0.3808], ["Ga", 0.8333, 0.1667, 0.3808], ["N", 0.1667, 0.6667, 0.367], ["N", 0.3333, 1.0, 0.367], ["N", 0.1667, 0.1667, 0.367], ["N", 0.3333, 0.5, 0.367], ["N", 0.5, 0.8333, 0.367], ["N", 0.5, 0.3333, 0.367], ["N", 0.6667, 0.6667, 0.367], ["N", 0.8333, 1.0, 0.367], ["N", 0.6667, 0.1667, 0.367], ["N", 0.8333, 0.5, 0.367], ["N", 0.0, 0.8333, 0.367], ["N", 1.0, 0.3333, 0.367], ["H", 0.3333, 1.0, 0.345], ["H", 0.1667, 0.1667, 0.345], ["H", 0.3333, 0.5, 0.345], ["H", 0.5, 0.8333, 0.345], ["H", 0.6667, 0.6667, 0.345], ["H", 0.6667, 0.1667, 0.345], ["H", 0.8333, 0.5, 0.345], ["H", 0.0, 0.8333, 0.345], ["H", 1.0, 0.3333, 0.345], ["Ga", 0.9971, 0.4899, 0.0019], ["Ga", 0.1672, 0.8245, 0.0011], ["Ga", 0.9961, 0.9956, 0.0014], ["Ga", 0.1652, 0.3242, 0.9994], ["Ga", 0.335, 0.6598, 0.0024], ["Ga", 0.3285, 0.1568, 0.999], ["Ga", 0.5003, 0.4952, 0.9998], ["Ga", 0.6641, 0.8276, 0.9999], ["Ga", 0.4981, 0.991, 0.9973], ["Ga", 0.6672, 0.329, 0.0013], ["Ga", 0.8367, 0.6634, 0.9978], ["Ga", 0.8311, 0.1609, 0.0001], ["N", 0.1666, 0.6586, 0.0149], ["N", 0.3343, 0.9938, 0.0131], ["N", 0.1657, 0.1581, 0.0144], ["N", 0.3338, 0.4922, 0.014], ["N", 0.4999, 0.8294, 0.014], ["N", 0.496, 0.3253, 0.0129], ["N", 0.6699, 0.6634, 0.0129], ["N", 0.8288, 0.9931, 0.0145], ["N", 0.6624, 0.1594, 0.0129], ["N", 0.8332, 0.4983, 0.0142], ["N", 0.0002, 0.8282, 0.0128], ["N", 0.9984, 0.3234, 0.0144], ["Ga", 0.1667, 0.6656, 0.0565], ["Ga", 0.3343, 0.9999, 0.0554], ["Ga", 0.1669, 0.1659, 0.0559], ["Ga", 0.3333, 0.4983, 0.056], ["Ga", 0.5006, 0.8339, 0.0559], ["Ga", 0.4988, 0.3321, 0.0555], ["Ga", 0.6677, 0.6667, 0.0553], ["Ga", 0.8325, 0.9992, 0.0561], ["Ga", 0.6657, 0.1651, 0.0554], ["Ga", 0.8334, 0.5008, 0.056], ["Ga", 0.9995, 0.8323, 0.0555], ["Ga", 1.0, 0.3315, 0.056], ["N", 0.0, 0.5, 0.0698], ["N", 0.1667, 0.8333, 0.0698], ["N", 0.0, 0.0, 0.0698], ["N", 0.1667, 0.3333, 0.0698], ["N", 0.3333, 0.6667, 0.0698], ["N", 0.3333, 0.1667, 0.0698], ["N", 0.5, 0.5, 0.0698], ["N", 0.6667, 0.8333, 0.0698], ["N", 0.5, 0.0, 0.0698], ["N", 0.6667, 0.3333, 0.0698], ["N", 0.8333, 0.6667, 0.0698], ["N", 0.8333, 0.1667, 0.0698], ["Ga", 0.0, 0.5, 0.112], ["Ga", 0.1667, 0.8333, 0.112], ["Ga", 0.0, 0.0, 0.112], ["Ga", 0.1667, 0.3333, 0.112], ["Ga", 0.3333, 0.6667, 0.112], ["Ga", 0.3333, 0.1667, 0.112], ["Ga", 0.5, 0.5, 0.112], ["Ga", 0.6667, 0.8333, 0.112], ["Ga", 0.5, 0.0, 0.112], ["Ga", 0.6667, 0.3333, 0.112], ["Ga", 0.8333, 0.6667, 0.112], ["Ga", 0.8333, 0.1667, 0.112], ["N", 0.1667, 0.6667, 0.1258], ["N", 0.3333, 1.0, 0.1258], ["N", 0.1667, 0.1667, 0.1258], ["N", 0.3333, 0.5, 0.1258], ["N", 0.5, 0.8333, 0.1258], ["N", 0.5, 0.3333, 0.1258], ["N", 0.6667, 0.6667, 0.1258], ["N", 0.8333, 1.0, 0.1258], ["N", 0.6667, 0.1667, 0.1258], ["N", 0.8333, 0.5, 0.1258], ["N", 0.0, 0.8333, 0.1258], ["N", 1.0, 0.3333, 0.1258], ["Ga", 0.1667, 0.6667, 0.1679], ["Ga", 0.3333, 1.0, 0.1679], ["Ga", 0.1667, 0.1667, 0.1679], ["Ga", 0.3333, 0.5, 0.1679], ["Ga", 0.5, 0.8333, 0.1679], ["Ga", 0.5, 0.3333, 0.1679], ["Ga", 0.6667, 0.6667, 0.1679], ["Ga", 0.8333, 1.0, 0.1679], ["Ga", 0.6667, 0.1667, 0.1679], ["Ga", 0.8333, 0.5, 0.1679], ["Ga", 0.0, 0.8333, 0.1679], ["Ga", 1.0, 0.3333, 0.1679], ["N", 0.0, 0.5, 0.1817], ["N", 0.1667, 0.8333, 0.1817], ["N", 0.0, 0.0, 0.1817], ["N", 0.1667, 0.3333, 0.1817], ["N", 0.3333, 0.6667, 0.1817], ["N", 0.3333, 0.1667, 0.1817], ["N", 0.5, 0.5, 0.1817], ["N", 0.6667, 0.8333, 0.1817], ["N", 0.5, 0.0, 0.1817], ["N", 0.6667, 0.3333, 0.1817], ["N", 0.8333, 0.6667, 0.1817], ["N", 0.8333, 0.1667, 0.1817], ["Ga", 0.0, 0.5, 0.2239], ["Ga", 0.1667, 0.8333, 0.2239], ["Ga", 0.0, 0.0, 0.2239], ["Ga", 0.1667, 0.3333, 0.2239], ["Ga", 0.3333, 0.6667, 0.2239], ["Ga", 0.3333, 0.1667, 0.2239], ["Ga", 0.5, 0.5, 0.2239], ["Ga", 0.6667, 0.8333, 0.2239], ["Ga", 0.5, 0.0, 0.2239], ["Ga", 0.6667, 0.3333, 0.2239], ["Ga", 0.8333, 0.6667, 0.2239], ["Ga", 0.8333, 0.1667, 0.2239], ["N", 0.1667, 0.6667, 0.2377], ["N", 0.3333, 1.0, 0.2377], ["N", 0.1667, 0.1667, 0.2377], ["N", 0.3333, 0.5, 0.2377], ["N", 0.5, 0.8333, 0.2377], ["N", 0.5, 0.3333, 0.2377], ["N", 0.6667, 0.6667, 0.2377], ["N", 0.8333, 1.0, 0.2377], ["N", 0.6667, 0.1667, 0.2377], ["N", 0.8333, 0.5, 0.2377], ["N", 0.0, 0.8333, 0.2377], ["N", 1.0, 0.3333, 0.2377], ["H", 0.3333, 1.0, 0.2597], ["H", 0.1667, 0.1667, 0.2597], ["H", 0.3333, 0.5, 0.2597], ["H", 0.5, 0.8333, 0.2597], ["H", 0.6667, 0.6667, 0.2597], ["H", 0.6667, 0.1667, 0.2597], ["H", 0.8333, 0.5, 0.2597], ["H", 0.0, 0.8333, 0.2597], ["H", 1.0, 0.3333, 0.2597], ["O", 0.7714, 0.6351, 0.6413], ["O", 0.6233, 0.3203, 0.6951], ["O", 0.1444, 0.063, 0.8532], ["O", 0.0546, 0.6602, 0.9123], ["O", 0.8096, 0.1274, 0.9613], ["O", 0.7895, 0.6425, 0.761], ["Sn", 0.8493, 0.824, 0.662], ["O", 0.8445, 0.6564, 0.9558], ["O", 0.5393, 0.3424, 0.914], ["O", 0.5808, 0.2572, 0.7988], ["Sn", 0.3395, 0.2497, 0.7601], ["O", 0.6052, 0.5255, 0.8094], ["Ta", 0.8446, 0.8749, 0.7405], ["O", 0.7835, 0.5649, 0.9038], ["O", 0.4809, 0.7112, 0.6902], ["Sn", 0.3502, 0.9921, 0.73], ["Sn", 0.3411, 0.5469, 0.6622], ["O", 0.6845, 0.854, 0.6463], ["Sn", 0.5453, 0.2215, 0.8852], ["Ta", 0.1573, 0.6323, 0.8806], ["Ta", 0.3152, 0.4491, 0.8857], ["O", 0.427, 0.9889, 0.6903], ["O", 0.8181, 0.3075, 0.7502], ["O", 0.8652, 0.0507, 0.7465], ["O", 0.6716, 0.0229, 0.7737], ["O", 0.8469, 0.1959, 0.645], ["O", 0.9983, 0.9861, 0.644], ["O", 0.0776, 0.4976, 0.7439], ["O", 0.6638, 0.402, 0.8569], ["Sn", 0.2331, 0.686, 0.7587], ["O", 0.4542, 0.6109, 0.9072], ["O", 0.1722, 0.7953, 0.9617], ["O", 0.3515, 0.1667, 0.6455], ["O", 0.4902, 0.4731, 0.7562], ["O", 0.292, 0.6037, 0.8587], ["O", 0.23, 0.6345, 0.7993], ["Ta", 0.9417, 0.7689, 0.9178], ["Sn", 0.8969, 0.5071, 0.7438], ["Sn", 0.3099, 0.9569, 0.9357], ["O", 0.8647, 0.6485, 0.8232], ["O", 0.299, 0.1156, 0.9588], ["O", 0.5036, 0.8588, 0.8588], ["Sn", 0.5035, 0.1724, 0.6668], ["O", 0.4719, 0.9567, 0.9572], ["Ta", 0.6131, 0.6461, 0.7827], ["O", 0.1688, 0.4999, 0.9065], ["O", 0.2755, 0.2935, 0.9071], ["O", 0.6501, 0.574, 0.6965], ["Sn", 0.1406, 0.2128, 0.8319], ["Ta", 0.673, 0.006, 0.868], ["O", 0.3876, 0.9372, 0.8155], ["Sn", 0.2531, 0.9753, 0.8426], ["O", 0.9751, 0.5142, 0.6464], ["Ta", 0.1658, 0.4038, 0.7245], ["O", 0.9778, 0.5238, 0.8616], ["O", 0.9481, 0.7642, 0.8753], ["Sn", 0.4892, 0.7751, 0.9323], ["O", 0.43, 0.1617, 0.8485], ["Sn", 0.1588, 0.6115, 0.9434], ["O", 0.6873, 0.3549, 0.9619], ["O", 0.9954, 0.1537, 0.8022], ["Sn", 0.9939, 0.3559, 0.6646], ["O", 0.9751, 0.0002, 0.9618], ["O", 0.9949, 0.2829, 0.7042], ["Sn", 0.7974, 0.0184, 0.8069], ["Ta", 0.7428, 0.5005, 0.6758], ["Ta", 0.5259, 0.0742, 0.7893], ["O", 0.1767, 0.824, 0.6472], ["Sn", 0.5458, 0.8953, 0.67], ["O", 0.1166, 0.889, 0.8091], ["O", 0.6367, 0.7514, 0.7442], ["O", 0.3506, 0.0814, 0.7736], ["O", 0.659, 0.9437, 0.9085], ["O", 0.548, 0.0376, 0.6424], ["O", 0.4742, 0.5046, 0.644], ["O", 0.1796, 0.3084, 0.9613], ["O", 0.2209, 0.7967, 0.8575], ["O", 0.6545, 0.8332, 0.9595], ["O", 0.3902, 0.041, 0.8981], ["Sn", 0.1004, 0.6923, 0.6789], ["O", 0.3145, 0.774, 0.9147], ["O", 0.7994, 0.8357, 0.791], ["O", 0.1663, 0.383, 0.6431], ["O", 0.9986, 0.4734, 0.9632], ["O", 0.5622, 0.1146, 0.7447], ["O", 0.1835, 0.2865, 0.7498], ["O", 0.1179, 0.9442, 0.9209], ["O", 0.1656, 0.5432, 0.6852], ["O", 0.4233, 0.4254, 0.8572], ["O", 0.6651, 0.3558, 0.6438], ["O", 0.6965, 0.18, 0.8792], ["O", 0.6814, 0.0305, 0.701], ["O", 0.3229, 0.4301, 0.6993], ["Sn", 0.3761, 0.7467, 0.8268], ["Ta", 0.8434, 0.5772, 0.8619], ["O", 0.3885, 0.8793, 0.7595], ["O", 0.3262, 0.1565, 0.7217], ["O", 0.0232, 0.6556, 0.7711], ["O", 0.8414, 0.8807, 0.7016], ["O", 0.0102, 0.8939, 0.7555], ["Ta", 0.9568, 0.7681, 0.7907], ["Sn", 0.153, 0.1534, 0.9364], ["Sn", 0.5005, 0.588, 0.7195], ["O", 0.3154, 0.2796, 0.8043], ["O", 0.3289, 0.5882, 0.7396], ["O", 0.8228, 0.8359, 0.9173], ["O", 0.522, 0.7253, 0.8023], ["O", 0.3393, 0.6483, 0.9623], ["O", 0.89, 0.4926, 0.7014], ["Sn", 0.4992, 0.3441, 0.8281], ["O", 0.66, 0.0723, 0.8232], ["O", 0.5423, 0.511, 0.9607], ["O", 0.3746, 0.7231, 0.6424], ["O", 0.9766, 0.1232, 0.914], ["Ta", 0.738, 0.1221, 0.7361], ["Ta", 0.6645, 0.4779, 0.9399], ["Ta", 0.8267, 0.006, 0.9364], ["O", 0.8134, 0.987, 0.8495], ["O", 0.9255, 0.7076, 0.6829], ["O", 0.1892, 0.7802, 0.7193], ["O", 0.1436, 0.3393, 0.8601]]}, "definitions": "The barrier for holes is the channel's valence edge less the insulator's, and that for electrons is the insulator's conduction edge less the channel's. By our own rule, the glass's valence edge passes over one filled level for every 20 anions, which in oxides usually puts it 0.2 to 0.7 eV under the highest, and with nitrogen can put it further. Its conduction edge passes over up to as many empty levels that are spread over fewer than ten atoms.", "run_times": ["r²SCAN and HSE06 on the channel's crystal (4 atoms): 11 s on 16 vCPUs (Intel Xeon).", "melt, quench and vibrations of the glass with PET-MAD, 6 runs (112 atoms): 1,865 to 2,452 s each on 4 vCPUs (AMD EPYC).", "r²SCAN relaxation of the glass in the DFT code, 6 runs (112 atoms): 153 to 952 s each on 16 vCPUs (AMD EPYC, Intel Xeon).", "levels of the glass in the DFT code, once with HSE06 and twice with dielectric-dependent PBE0, 6 runs (112 atoms): 381 to 1,181 s each on 16 vCPUs (AMD EPYC, Intel Xeon).", "melt and quench of the insulator on the channel with PET-MAD, 10 runs (289 atoms): 786 to 1,802 s each on 16 vCPUs (AMD EPYC, Intel Xeon).", "r²SCAN relaxation of the stack in the DFT code, 10 runs (379 atoms): 416 to 886 s each on 16 vCPUs (AMD EPYC, Intel Xeon)."]}